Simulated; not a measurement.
{"formula": "Cu2NiSe4", "space_group": "P-1", "property": "orbital make-up of the electronic states", "method": {"name": "r²SCAN, with Löwdin's projections of the states", "program": "our DFT code", "known_error": "In our tests on 61 crystals, our DFT code and VASP agreed within 0.05 eV on a centre and 1 point on a share nine times in ten, but another choice of orbitals often changes a share by 10 to 60% of itself, and typically moves a centre by 0.1 eV, or by 0.3 for an early metal's d and 0.7 for a metal's p."}, "notes": ["Our DFT code projects the states on free atoms' orbitals, made orthogonal by Löwdin's method, and our own script averages over energy, so counts and shares are approximate.", "A shell's centre is the mean energy of the middle 80% of its filled states, over all its element's atoms, and its marks are the means around their 10% and 90% points. Its count includes its share of the bonds, so a formally empty shell has one too.", "Energies are from the Fermi level, and states are counted down to −12 eV, or −17 for Se 4p. A shell may have gaps between its marks, so its centre is a mean and needn't be a level. Weight in a distant band can pull a mark far out, and the centre too.", "Densities of states are of both spins, and are converged to about 5%, except beside narrow peaks and in dips. Those at the Fermi level are averaged over about 0.1 eV, so beside a steep edge they take in its tail.", "The rest of the states lies in shells that aren't named, such as most elements' outer s, or in no orbital, as between the atoms. Most metals' empty p shells aren't projected on, so their neighbours' counts and shares take in part of that weight.", "These states are calculated without spin–orbit coupling, which would split Se 4p.", "The remaining notes are on the crystal's structure and ground state.", "Without a U, r²SCAN can turn an insulating sulfide or selenide with moments into a metal, as r²SCAN did GaV₄S₈ in our tests, though most such metals had no gap in HSE06 either.", "r²SCAN can give a metal moments that are too large, or that the real one lacks, and can choose the wrong order."], "caution": "The crystal's structure or ground state is in some doubt; see the notes after the results.", "values": {"filled_shells": {"Cu 3d": {"electrons_per_atom": 9.6, "centre_eV": -3.01, "lower_mark_eV": -4.4, "upper_mark_eV": -1.7}, "Ni 3d": {"electrons_per_atom": 8.6, "centre_eV": -2.56, "lower_mark_eV": -4.3, "upper_mark_eV": -1.3}, "Se 4p": {"electrons_per_atom": 4.5, "centre_eV": -3.72, "lower_mark_eV": -6.2, "upper_mark_eV": -0.8}}, "states_at_the_fermi_level_per_eV_per_atom": 0.49, "mean_states_per_eV_per_atom_in_ranges_from_the_fermi_level": {"−1.5 to 0 eV": 0.59, "−0.3 to 0 eV": 0.48, "0 to 0.3 eV": 0.52, "0 to 1.5 eV": 0.52}, "shares_at_the_fermi_level_percent": {"Se 4p": 62, "Cu 3d": 17, "Ni 3d": 15, "the rest": 6}, "states_at_the_fermi_level_per_eV_per_atom_of_its_element": {"Cu 3d": 0.29, "Ni 3d": 0.53, "Se 4p": 0.53}}, "structure": {"cell": {"a": 3.841, "b": 5.999, "c": 6.084, "alpha": 66.37, "beta": 84.37, "gamma": 78.08}, "sites": [["Cu", "2i", 0.3986, 0.4231, 0.332], ["Ni", "1a", 0, 0, 0], ["Se", "2i", 0.0543, 0.7887, 0.4339], ["Se", "2i", 0.4246, 0.254, 0.023]], "relaxed_in": "r²SCAN", "starting_structure": "a calculated one from the Alexandria database"}, "ground_state": {"method": "r²SCAN", "program": "our DFT code", "energy_above_hull_meV_per_atom": 64, "magnetic_order": "ferromagnetic", "kind_of_order_is_decided_in_this_method": false}, "notes_on_the_results": {"notes": ["Within 1.5 eV of the Fermi level the density of states, per eV and atom and averaged over about 0.1 eV, is highest (0.75) at the lower end of that range. Within 1.5 eV of the Fermi level it is lowest (0.32) at the upper end of that range.", "The remaining notes are on the crystal's structure and ground state.", "Started from a learned potential's guess instead, DFT relaxes the crystal into another form, with space group P2/m and 18.74 Å³ per atom, which is 22 meV per atom lower, and which the energy above the hull doesn't count.", "The magnetic order is undecided, since the lowest states are too close to rank with confidence."]}, "run_times": {"this_property": ["Our DFT code, r²SCAN single point with density of states (7 atoms, 490 k-points, 2,592-point k-mesh for the density of states, spin-polarised): 2.5 min on 16 vCPUs (AMD EPYC)."]}}